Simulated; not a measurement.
{"formula": "ZnSnAsP", "space_group": "I2_12_12_1", "property": "point defect", "of": {"defect": "Sb on Sn's site"}, "method": {"name": "r²SCAN supercell at one k-point, searched from several starting structures in PBEsol, corrected for its size, and set against HSE06's band edges", "program": "VASP 6.6.1, with our DFT code for the band edges and the permittivity, and pydefect 0.10.1 for the correction", "known_error": "Twenty donors' levels were 0.15 eV from measured ones on average, but the seven deeper than 0.1 eV were 0.4 off and the worst 1.4; formation energies were 0.5 eV off for Schottky and Frenkel pairs, nearly all in halides, and a like calculation of neutral oxygen vacancies was 0.8 eV off."}, "notes": ["Charges from +1 to −1 were calculated, in a supercell of 48 atoms whose images lie 10.8 Å apart. There, at one mean-value k-point, away from Γ, VASP relaxed eleven defect structures with PBEsol, and then, with r²SCAN, the best at each charge that the defect held. A relaxation stops, often at its first step in the second functional, once it is predicted to gain under 4 meV more in the first or 8 meV in the second, and that gain is counted. One that runs out of steps may have up to 50 meV left. The size correction (after Kumagai and Oba) uses a static permittivity of 14.1 to 14.3 by axis.", "Only the nearest neighbours are listed, so longer bonds may be left out."], "values": {"host_band_gap_eV": 1.14, "stable_charges": [1, 0], "transition_levels": [{"charges": "+1/0", "above_valence_band_eV": 1.0, "below_conduction_band_eV": 0.14}], "formation_energy_with_fermi_level_at_valence_band_top_eV": {"+1": 0.36, "0": 1.36, "-1": 2.72}, "formation_energy_with_fermi_level_in_mid_gap_eV": 0.93, "growth_for_these_energies": {"favours_the_defect": "most", "chemical_potentials_from_elements_at_0_K_eV": {"Sb": 0.0, "Sn": -0.1}, "in_equilibrium_with": ["the phases into which the crystal would decompose, in its place", "elemental Sb", "solid ZnSnP₂ from the Materials Project", "solid ZnP₂ from the Materials Project"]}, "unpaired_electrons": {"+1": 0, "0": 1}}, "structure": {"cell": {"a": 5.737, "b": 5.766, "c": 11.557}, "sites": [["Zn", "4c", 0, 0.25, 0.1164], ["Sn", "4c", 0, 0.25, 0.6236], ["As", "4a", 0.779, 0, 0.25], ["P", "4b", 0.25, 0.0169, 0]], "relaxed_in": "r²SCAN", "starting_structure": "a calculated one, made by putting other elements into a structure from the Materials Project or the Crystallography Open Database and relaxing it with the learned potential PET-OMat"}, "ground_state": {"method": "r²SCAN", "program": "our DFT code", "energy_above_hull_meV_per_atom": 5, "magnetic_order": "none"}, "notes_on_the_results": {"notes": ["Aligned by the mean electrostatic potential, HSE06's valence-band top lies 0.22 eV below r²SCAN's, and its conduction-band bottom 0.17 eV above r²SCAN's, whose gap is 0.75 eV with the supercell's settings. These values leave out spin–orbit coupling, which narrows the ground state's gap by 0.06 eV. Unless it is said below, a deep level stays put while those edges move, so its depth changes by that edge's shift.", "No negative state was found to be stable in the gap (though the crossing (0/−1) lies only 0.21 eV inside the conduction band).", "At a charge of +1, it has 2 P at 2.54 Å and 2 As at 2.62 Å, where Sn had 2 P at 2.54 Å and 2 As at 2.60 Å. At a charge of 0, with one unpaired electron and 80% of the atoms' spin on two P, one Sb and two As, it has 2 P at 2.63 Å and 2 As at 2.68 Å, where Sn had 2 P at 2.54 Å and 2 As at 2.60 Å.", "These energies put the crystal 5 meV per atom above its competing phases of other formulas, which is within the functional's error, so it is taken as level with them, which narrows the chemical potentials' range or fixes them.", "The remaining notes are on the crystal's structure and ground state.", "At its size, the gap in r²SCAN is typically 20 to 40% too narrow, by our tests, and can be under half the real one."]}, "run_times": {"this_property": ["Our DFT code, r²SCAN single point (8 atoms, 48 k-points): 7 s on 4 vCPUs (AMD EPYC).", "Our DFT code, HSE06 single point with band energies (8 atoms, 75 k-points, bands at 1 k-point): 56 s on 16 vCPUs (AMD EPYC).", "Our DFT code, r²SCAN single point with band energies (8 atoms, 5×5×5 k-mesh, bands at 4 k-points): 12 s on 4 vCPUs (AMD EPYC).", "Our DFT code, r²SCAN DFPT Γ-point phonons, permittivity and Born charges with their ground state (8 atoms, 200 k-points, further k-points of its own for the field's response): 6.9 min on 16 vCPUs (AMD EPYC).", "pydefect, finite-size charge corrections, 10 runs: 2 to 7 s each on 4 vCPUs, summing to 37 s.", "Its runs, timed or not, include those on the perfect crystal, and any on an element, but not those behind its hull of competing phases."]}}